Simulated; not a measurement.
{"formula": "Ag2PbSiF8", "space_group": "P2/m", "property": "refractive index and optical absorption", "method": {"name": "r²SCAN by independent particles, moved to HSE06's gap, without excitons, local fields, phonons or spin–orbit coupling", "program": "dft", "known_error": "In our tests on 54 crystals with direct gaps over 1.2 eV, it missed the refractive index measured below the gap by 3% on average, while Abbe numbers were about a quarter too high, and absorption near the edge was often only half the measured."}, "notes": ["If p, d or f levels of Pb form a band edge, spin–orbit coupling mixes them, which can brighten a weak or forbidden transition, though not one that parity forbids, and can shrink the spread between polarisations.", "The onsets share the error of HSE06's gap. In our tests on ten halides of Tl or Pb, HSE06 without spin–orbit coupling missed the measured gap by 0.3 eV on average, either way.", "In our tests on five halides of Tl or Pb, HSE06's gap with the coupling was 0.4 to 1.0 eV narrower than the measured one.", "Coordinates of k are in the reciprocal axes of the conventional cell.", "The remaining notes are on the crystal's structure and ground state.", "r²SCAN puts Cu's and Ag's filled d levels too high, so such a compound's gap is typically 1 to 2 eV too narrow, and can close.", "With spin–orbit coupling a gap in r²SCAN is usually too narrow, so it needn't be nearer the real one than the gap without."], "caution": "Some of these results are doubtful; see the notes after them.", "structure": {"cell": {"a": 4.373, "b": 7.19, "c": 5.488, "beta": 97.59}, "sites": [["Ag", "2i", 0, 0.2631, 0], ["Pb", "1g", 0.5, 0, 0.5], ["Si", "1h", 0.5, 0.5, 0.5], ["F", "2m", -0.021, 0, 0.2547], ["F", "2n", 0.1654, 0.5, 0.3115], ["F", "4o", 0.3741, 0.3287, 0.678]], "relaxed_in": "r²SCAN", "starting_structure": "a calculated one from the Alexandria database"}, "values": {"refractive_index_at_long_wavelengths": 1.62, "electronic_permittivity": 2.63, "refractive_index_at_589_nm": 1.64, "refractive_index_at_589_nm_by_polarisation": {"at 23° from c": 1.63, "along b": 1.63, "at 31° from a": 1.67}, "birefringence_at_long_wavelengths": 0.038, "birefringence_at_589_nm": 0.04, "abbe_number": 46, "onset_of_direct_absorption_at_1_per_μm_eV": 4.38, "onset_above_band_gap_eV": 0.59, "onset_of_direct_absorption_at_10_per_μm_eV": 6.3, "direct_absorption_at_589_nm_per_μm": 0, "efficiency_of_an_ideal_solar_cell_0.5_μm_thick_by_direct_absorption_percent": 0.0}, "ground_state": {"method": "r²SCAN", "program": "dft", "energy_above_hull_meV_per_atom": 55, "magnetic_order": "none"}, "notes_on_the_results": {"notes": ["Every transition is moved up by 1.42 eV, which makes the least direct gap 3.87 eV, as in HSE06. The band gap in HSE06 is 3.79 eV, and without phonons nothing is absorbed between the two.", "The transition across r²SCAN's least direct gap, at the zone-boundary point k = (0, 0, 0.5), is forbidden or nearly so: its Kane energy 2|p|²/m is under 0.01 eV. The first transition at that point whose mean Kane energy is 1 eV or more lies 2.49 eV higher.", "Direct absorption that is under 1 per μm, but can still matter in a thick piece, begins at the least direct gap of 3.87 eV.", "Some polarisation reaches 1 per μm at 4.30 eV, and at 5.32 eV all of them do, a spread of 1.02 eV. The first polarisation lies perpendicular to the ab plane and the last along b, 90° apart.", "Up to 11 eV, the mean ε₂, smoothed by 0.1 eV, has peaks of 1.7 at 7.3 eV and 2.1 at 8.8 eV.", "Spin–orbit coupling, which is left out, narrows the least direct gap by 0.25 eV, and may move the onsets by as much."]}, "run_times": {"this_property": ["HSE06 single point with band energies (12 atoms, 72 k-points, bands at 4 k-points): 22 s on 16 vCPUs (Intel Xeon).", "r²SCAN single point with independent-particle optics (12 atoms, 108 k-points, 93 bands, k·p interpolation between the k-points): 71 s on 4 vCPUs (Intel Xeon).", "r²SCAN single point with independent-particle optics (12 atoms, 108 k-points, 1 k-point for the optics, 18 empty bands): 22 s on 4 vCPUs (Intel Xeon).", "Together these used 12 vCPU-minutes."]}}